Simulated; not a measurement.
{"material": "amorphous Be₀.₆Ta₀.₄O₁.₆ on 4H-SiC", "family": "amorphous insulators on GaN and silicon carbide", "design": {"channel": "4H-SiC", "host": "Be", "guest": "Ta", "share": 0.4, "nitrogen": 0}, "what": "one cell of amorphous Be₀.₆Ta₀.₄O₁.₆", "formula": "Be27Ta18O72", "method": "Quenched from the melt with the learned potential PET-MAD, which also gave the vibrations, and relaxed with its cell in r²SCAN (our DFT code). The gap with vibrations is from one snapshot, so its difference from the gap at rest is noisy. A gap is at Γ. It passes over one filled level for every 20 anions, and up to as many empty ones that are spread over fewer than ten atoms. The optical permittivity is from r²SCAN in VASP.", "check_against_measurements": {"summary": "Barriers for holes were compared with 18 photoemission values from three groups, mostly of simple oxides on GaN. A change of insulator within one group's values was 0.63 eV off, against 1.03 eV for predicting no change, but among the metal oxides alone it was hardly better than predicting no change. Barriers for electrons failed the same check (1.6 eV off, no better than no change), and oxynitrides, the interface's own dipole and the other properties are unchecked.", "properties": {"barrier for holes": {"bar": "missed, with an error in a change of 0.63 eV, where 0.5 was allowed and predicting no change gives 1.03", "least_change_taken_as_resolved": "0.65 eV"}}, "failed": {"barrier for electrons": "an error in a change of 1.63 eV, against a bar of 0.50 and 1.60 for predicting no change"}}, "known_limit": "Against 12 measured cases on GaN and SiC, ten of this method's conduction edges were within about 0.8 eV, as often high as low. MgO's was about 3 eV too low, and that of an oxide of Al and Ti 1.5 eV too high. So a change in the barrier for electrons between insulators was no better than predicting none.", "caveats": ["By our own rule, a cell is partly crystallised if its cations' strongest Bragg peak is over half a perfect crystal's. Glassy ones have 0.15 to 0.4 of it, and some lie between.", "The hybrid's gaps of these glasses can miss those of real films by about 2 eV either way. Silica's is 9.9 eV against a measured 8.9 (Afanas'ev and Stesmans, 2000), and MgO's barriers on GaN are 2.3 eV for holes and 0.1 for electrons, against a measured 1.2 and 2.8 (Supardan and colleagues, 2019)."], "quench_ps": 15.0, "partly_crystallised": false, "density_g_cm3": 5.481, "optical_permittivity_zz": 3.394, "gap_ev": {"r2scan": 4.186, "hse06": 5.32, "dielectric_dependent_pbe0": 6.523, "dielectric_dependent_pbe0_with_vibrations": 6.185}, "cations": {"Be": {"anions_around": 3.593, "median_bond_angstrom": 1.601}, "Ta": {"anions_around": 5.722, "median_bond_angstrom": 1.974}}, "largest_force_left_ev_angstrom": 0.079, "structure_from_learned_potential": {"lattice_angstrom": [[11.38, 0.0, 0.0], [0.0, 11.38, 0.0], [0.0, 0.0, 11.38]], "sites_fractional": [["O", 0.3043, 0.7396, 0.5951], ["O", 0.2044, 0.9151, 0.1864], ["O", 0.5224, 0.0778, 0.3494], ["O", 0.2752, 0.5726, 0.4428], ["O", 0.5493, 0.7981, 0.686], ["O", 0.4591, 0.0552, 0.5646], ["O", 0.6654, 0.2879, 0.8232], ["Ta", 0.2555, 0.6037, 0.9766], ["O", 0.4714, 0.4732, 0.1877], ["O", 0.0351, 0.9611, 0.3598], ["O", 0.4575, 0.5119, 0.6383], ["O", 0.9072, 0.6183, 0.8155], ["O", 0.649, 0.5998, 0.8533], ["O", 0.0317, 0.4095, 0.1092], ["Be", 0.7614, 0.4138, 0.0261], ["O", 0.4445, 0.4201, 0.4246], ["Ta", 0.0232, 0.3923, 0.9411], ["Be", 0.5499, 0.3839, 0.1115], ["O", 0.1282, 0.6079, 0.6939], ["Ta", 0.6613, 0.0659, 0.44], ["O", 0.7723, 0.7573, 0.4236], ["Ta", 0.9563, 0.5078, 0.2192], ["Ta", 0.1916, 0.9211, 0.3556], ["Be", 0.1661, 0.6217, 0.3807], ["Ta", 0.6766, 0.7375, 0.5539], ["O", 0.8525, 0.2152, 0.2203], ["Be", 0.792, 0.8517, 0.3316], ["O", 0.8013, 0.9835, 0.3818], ["O", 0.0985, 0.5461, 0.9183], ["Be", 0.9768, 0.1779, 0.191], ["Be", 0.443, 0.7895, 0.0202], ["Be", 0.7735, 0.0419, 0.858], ["O", 0.7915, 0.4379, 0.1556], ["O", 0.1799, 0.9459, 0.5533], ["Ta", 0.7463, 0.2325, 0.6892], ["Ta", 0.515, 0.2736, 0.8883], ["Be", 0.9855, 0.3374, 0.6667], ["O", 0.9207, 0.6468, 0.1472], ["O", 0.6444, 0.4475, 0.369], ["O", 0.5676, 0.1353, 0.9855], ["Ta", 0.267, 0.9495, 0.8539], ["O", 0.2147, 0.0477, 0.987], ["Be", 0.3863, 0.1237, 0.6635], ["O", 0.0331, 0.4264, 0.7579], ["O", 0.6004, 0.2881, 0.2077], ["Be", 0.8934, 0.7681, 0.0972], ["O", 0.887, 0.4245, 0.3535], ["O", 0.6494, 0.0302, 0.1691], ["O", 0.5298, 0.6804, 0.4769], ["Ta", 0.704, 0.908, 0.0718], ["Be", 0.5198, 0.4326, 0.3134], ["Be", 0.9313, 0.0057, 0.4345], ["Be", 0.356, 0.3835, 0.1281], ["O", 0.7241, 0.2134, 0.4146], ["O", 0.1848, 0.7588, 0.3787], ["O", 0.7752, 0.7818, 0.6886], ["O", 0.6979, 0.575, 0.5857], ["Ta", 0.5753, 0.4658, 0.5388], ["O", 0.2742, 0.4694, 0.0617], ["O", 0.8595, 0.3285, 0.6314], ["Be", 0.9458, 0.992, 0.0479], ["Be", 0.118, 0.8309, 0.1076], ["O", 0.3455, 0.8806, 0.985], ["O", 0.1022, 0.2527, 0.9301], ["O", 0.5665, 0.8378, 0.0304], ["O", 0.7874, 0.8349, 0.1946], ["Be", 0.4316, 0.6058, 0.1699], ["Be", 0.4128, 0.0259, 0.4312], ["O", 0.2133, 0.8193, 0.7676], ["O", 0.9638, 0.0541, 0.5547], ["O", 0.1227, 0.0297, 0.7845], ["O", 0.3687, 0.889, 0.4094], ["O", 0.3862, 0.0607, 0.147], ["Ta", 0.5239, 0.1416, 0.145], ["O", 0.1768, 0.7248, 0.0513], ["Be", 0.5743, 0.5011, 0.9017], ["O", 0.0105, 0.1044, 0.0816], ["Ta", 0.7644, 0.3324, 0.2927], ["O", 0.4027, 0.6808, 0.2753], ["O", 0.8364, 0.1319, 0.7834], ["Ta", 0.2202, 0.2358, 0.3424], ["O", 0.3957, 0.9885, 0.7602], ["O", 0.3141, 0.6046, 0.8165], ["O", 0.8174, 0.0018, 0.9841], ["Ta", 0.3757, 0.7184, 0.4328], ["O", 0.6592, 0.9804, 0.8108], ["Be", 0.0336, 0.5779, 0.7887], ["O", 0.443, 0.2952, 0.055], ["O", 0.3071, 0.3053, 0.2311], ["Be", 0.231, 0.8447, 0.627], ["O", 0.2641, 0.4029, 0.6935], ["Be", 0.2212, 0.2951, 0.6168], ["O", 0.8621, 0.3846, 0.9407], ["O", 0.4397, 0.202, 0.7681], ["O", 0.2789, 0.0826, 0.379], ["O", 0.4642, 0.4337, 0.8526], ["O", 0.0809, 0.2533, 0.6253], ["O", 0.4132, 0.6594, 0.0432], ["Be", 0.2894, 0.9824, 0.0906], ["Be", 0.3756, 0.4811, 0.7454], ["Ta", 0.7739, 0.6989, 0.8328], ["Be", 0.3186, 0.448, 0.4608], ["O", 0.6193, 0.3263, 0.6024], ["Be", 0.1104, 0.1362, 0.9963], ["O", 0.9907, 0.8677, 0.0791], ["O", 0.2315, 0.3397, 0.4725], ["Ta", 0.5597, 0.9567, 0.6813], ["O", 0.7974, 0.7741, 0.9803], ["O", 0.0744, 0.2126, 0.2834], ["O", 0.0809, 0.5538, 0.3111], ["Ta", 0.1062, 0.0834, 0.6317], ["Be", 0.1557, 0.4767, 0.7052], ["O", 0.6259, 0.4205, 0.0023], ["O", 0.6775, 0.0958, 0.6087], ["Be", 0.2463, 0.6774, 0.7139], ["O", 0.2636, 0.1606, 0.6219], ["O", 0.6268, 0.9095, 0.5201]]}, "structure_after_r2scan": {"lattice_angstrom": [[11.642, 0.303, -0.338], [0.303, 11.135, 0.169], [-0.338, 0.169, 10.893]], "sites_fractional": [["O", 0.3054, 0.745, 0.5885], ["O", 0.194, 0.9118, 0.1796], ["O", 0.4952, 0.1044, 0.3601], ["O", 0.2865, 0.58, 0.4258], ["O", 0.5611, 0.8156, 0.6656], ["O", 0.4332, 0.0412, 0.5744], ["O", 0.6892, 0.2117, 0.8291], ["Ta", 0.2611, 0.6063, 0.9719], ["O", 0.4958, 0.4731, 0.1801], ["O", 0.0387, 0.024, 0.3298], ["O", 0.4276, 0.4906, 0.6108], ["O", 0.9235, 0.628, 0.8422], ["O", 0.6642, 0.5951, 0.8633], ["O", 0.0283, 0.4495, 0.0911], ["Be", 0.7757, 0.3849, 0.0261], ["O", 0.463, 0.4169, 0.4119], ["Ta", 0.0126, 0.4055, 0.9233], ["Be", 0.5707, 0.3742, 0.1113], ["O", 0.1267, 0.6169, 0.676], ["Ta", 0.6546, 0.0377, 0.4094], ["O", 0.7835, 0.7373, 0.4196], ["Ta", 0.9528, 0.5083, 0.227], ["Ta", 0.1785, 0.9296, 0.3521], ["Be", 0.1635, 0.6274, 0.3844], ["Ta", 0.6813, 0.7342, 0.5417], ["O", 0.8844, 0.181, 0.2972], ["Be", 0.7946, 0.8456, 0.3276], ["O", 0.8097, 0.9725, 0.3853], ["O", 0.1297, 0.5295, 0.8873], ["Be", 0.0065, 0.1509, 0.2328], ["Be", 0.4398, 0.7935, 0.024], ["Be", 0.763, 0.0747, 0.8637], ["O", 0.8122, 0.3939, 0.1639], ["O", 0.1669, 0.9553, 0.5451], ["Ta", 0.7559, 0.2001, 0.6479], ["Ta", 0.5432, 0.2529, 0.8865], ["Be", 0.9784, 0.3557, 0.6389], ["O", 0.8886, 0.6503, 0.1639], ["O", 0.6645, 0.4352, 0.3926], ["O", 0.5743, 0.1143, 0.0185], ["Ta", 0.249, 0.9545, 0.8535], ["O", 0.2016, 0.055, 0.988], ["Be", 0.3714, 0.116, 0.6734], ["O", 0.0163, 0.4447, 0.7365], ["O", 0.6141, 0.289, 0.2304], ["Be", 0.8693, 0.7838, 0.105], ["O", 0.8936, 0.4231, 0.3742], ["O", 0.6339, 0.0338, 0.2177], ["O", 0.5315, 0.6627, 0.4774], ["Ta", 0.6764, 0.9472, 0.0581], ["Be", 0.5485, 0.4076, 0.3092], ["Be", 0.916, 0.0629, 0.394], ["Be", 0.3826, 0.3878, 0.1288], ["O", 0.728, 0.1938, 0.454], ["O", 0.1545, 0.7689, 0.3765], ["O", 0.7765, 0.78, 0.6831], ["O", 0.694, 0.5702, 0.6038], ["Ta", 0.5769, 0.4634, 0.5447], ["O", 0.2863, 0.4769, 0.0789], ["O", 0.8566, 0.3167, 0.6278], ["Be", 0.9333, 0.0015, 0.063], ["Be", 0.1056, 0.8273, 0.1028], ["O", 0.3294, 0.8759, 0.9929], ["O", 0.0861, 0.2589, 0.929], ["O", 0.5529, 0.852, 0.0423], ["O", 0.7747, 0.8567, 0.1855], ["Be", 0.4438, 0.6059, 0.164], ["Be", 0.3975, 0.03, 0.4344], ["O", 0.2085, 0.8201, 0.763], ["O", 0.952, 0.0873, 0.5331], ["O", 0.1011, 0.0356, 0.7762], ["O", 0.3528, 0.8939, 0.3969], ["O", 0.3803, 0.0487, 0.1454], ["Ta", 0.4939, 0.1482, 0.1751], ["O", 0.166, 0.7224, 0.0382], ["Be", 0.5936, 0.4888, 0.894], ["O", 0.0065, 0.1086, 0.0965], ["Ta", 0.7825, 0.3185, 0.3231], ["O", 0.4073, 0.6909, 0.2624], ["O", 0.8386, 0.088, 0.7515], ["Ta", 0.2421, 0.2572, 0.3382], ["O", 0.3843, 0.9853, 0.7797], ["O", 0.3227, 0.5995, 0.8074], ["O", 0.8091, 0.035, 0.0004], ["Ta", 0.3815, 0.7191, 0.426], ["O", 0.6476, 0.9791, 0.8499], ["Be", 0.0293, 0.5956, 0.7644], ["O", 0.4612, 0.2945, 0.0484], ["O", 0.3568, 0.2834, 0.2282], ["Be", 0.2274, 0.8497, 0.6215], ["O", 0.2589, 0.3964, 0.7162], ["Be", 0.2175, 0.3045, 0.6193], ["O", 0.8574, 0.3835, 0.9253], ["O", 0.4589, 0.1823, 0.7661], ["O", 0.2674, 0.0958, 0.3825], ["O", 0.4913, 0.4192, 0.8344], ["O", 0.0786, 0.2773, 0.5966], ["O", 0.4195, 0.6585, 0.0306], ["Be", 0.2792, 0.9754, 0.091], ["Be", 0.3741, 0.4703, 0.7424], ["Ta", 0.7787, 0.7001, 0.8387], ["Be", 0.3515, 0.4575, 0.4826], ["O", 0.621, 0.3219, 0.6284], ["Be", 0.095, 0.1407, 0.005], ["O", 0.9774, 0.867, 0.0883], ["O", 0.2602, 0.3495, 0.4787], ["Ta", 0.5479, 0.9704, 0.7047], ["O", 0.7804, 0.7988, 0.9731], ["O", 0.098, 0.2551, 0.267], ["O", 0.0779, 0.5517, 0.3213], ["Ta", 0.0922, 0.0999, 0.618], ["Be", 0.1576, 0.4835, 0.7346], ["O", 0.6442, 0.3926, 0.9973], ["O", 0.6535, 0.0497, 0.6006], ["Be", 0.2456, 0.6757, 0.7023], ["O", 0.251, 0.1632, 0.6394], ["O", 0.6104, 0.884, 0.4432]]}, "run_times": ["r²SCAN and HSE06 on the channel's crystal in our DFT code (8 atoms): 8 s on 16 vCPUs (Intel Xeon).", "melt, quench and vibrations of the glass with PET-MAD, 6 runs (117 atoms): 2,863 to 4,003 s each on 4 vCPUs (AMD EPYC).", "r²SCAN relaxation of the glass in our DFT code, 6 runs (117 atoms): 340 to 501 s each on 16 vCPUs (AMD EPYC, Intel Xeon).", "levels of the glass in our DFT code, once with HSE06 and twice with dielectric-dependent PBE0, 6 runs (117 atoms): 192 to 860 s each on 16 vCPUs (AMD EPYC, Intel Xeon).", "melt and quench of the insulator on the channel with PET-MAD, 10 runs (284 atoms): 579 to 1,883 s each on 16 vCPUs (AMD EPYC, Intel Xeon).", "r²SCAN relaxation of the stack in our DFT code, 10 runs (380 atoms): 166 to 688 s each on 16 vCPUs (Intel Xeon)."]}